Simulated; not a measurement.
{"formula": "Sc8InGa2", "space_group": "Immm", "property": "magnetic moments under pressure", "method": {"name": "r²SCAN, from cells of slightly less and more volume with the shape and atoms relaxed, at 0 K", "program": "dft", "known_error": "In our tests of r²SCAN on three strongly magnetic metals, the net moment's fall with pressure was within 12% of the measured one in two of them, but three times too small in YFe₂, and in 29 crystals whose d ln m/d ln V was 1 or more, another meta-GGA found no magnetic order in half, and typically differed by a factor of two in the rest."}, "notes": ["The remaining notes are on the crystal's structure and ground state.", "r²SCAN can give a metal moments that are too large, or that the real one lacks, and can choose the wrong order."], "caution": "Some of these results are doubtful; see the notes after them.", "values": {"log_moment_slope_with_log_volume": 0.18, "hydrostatic_bulk_modulus_GPa": 66.7}, "structure": {"cell": {"a": 4.603, "b": 7.57, "c": 13.991}, "sites": [["Sc", "4g", 0, 0.3012, 0], ["Sc", "4i", 0, 0, 0.1506], ["Sc", "8l", 0, 0.2141, 0.342], ["In", "2b", 0, 0.5, 0.5], ["Ga", "4j", 0.5, 0, 0.3062]], "relaxed_in": "r²SCAN", "starting_structure": "a calculated one from the Alexandria database"}, "ground_state": {"method": "r²SCAN", "program": "dft", "energy_above_hull_meV_per_atom": 82, "magnetic_order": "antiferromagnetic"}, "notes_on_the_results": {"notes": ["With 2% less and more volume (steps of 0.02 in ln V), and the shape and atoms relaxed, in the same magnetic order, the pressure changes by +1.38 and −1.28 GPa, which is a bulk modulus of 66.7 GPa. Each 1% of volume changes a by 0.30%, b by 0.36% and c by 0.34%.", "The integral of the spin density's size, which is 0.49 μB per atom, changes by −0.38% when squeezed and by +0.35% when stretched, so d ln m/d ln V is 0.18.", "Its elastic constants didn't settle whether the structure is mechanically stable, and these results are for it with its symmetry kept."]}, "run_times": {"this_property": ["r²SCAN relaxation in a fixed cell, 6 runs (22 atoms, 210 k-points, spin-polarised): from 48 s (2 steps) to 2.8 min (3 steps) on 16 vCPUs (Intel Xeon), summing to 9.2 min."]}}